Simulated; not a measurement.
{"formula": "Zn2TeSe", "space_group": "P3m1", "property": "point defect", "of": {"defect": "F on Te's site"}, "method": {"name": "DD-RSH-CAM supercell at one k-point, with the atoms held where r²SCAN+rVV10 left them after a search in PBEsol, and corrected for its size", "program": "VASP 6.6.1, with our DFT code for the band gap and the permittivities, and pydefect 0.10.1 for the correction", "known_error": "Seventeen donors' levels were 0.19 eV from measured ones on average, but the six deeper than 0.1 eV were 0.4 off and the worst 1.7."}, "notes": ["Charges from +1 to −3 were calculated, in a supercell of 48 atoms whose images lie 10.7 Å apart. There, at one mean-value k-point, away from Γ, VASP relaxed 19 defect structures with PBEsol, and then, with r²SCAN+rVV10, the best at each charge that the defect held. A relaxation stops, often at its first step in the second functional, once it is predicted to gain under 4 meV more in the first or 8 meV in the second, and that gain is counted. One that runs out of steps may have up to 50 meV left. The size correction (after Kumagai and Oba) uses a static permittivity of 9.7 to 10.1 by axis.", "Only the nearest neighbours are listed, so longer bonds may be left out.", "The remaining notes are on the crystal's structure and ground state.", "Without spin–orbit coupling, a narrow gap in r²SCAN+rVV10 of a compound of Sb, Te, Hg or Tl can be too wide as well as too narrow.", "With spin–orbit coupling a gap in r²SCAN+rVV10 is usually too narrow, so it needn't be nearer the real one than the gap without."], "caution": "The crystal's structure or ground state is in some doubt; see the notes after the results.", "values": {"host_band_gap_eV": 1.97, "stable_charges": [1, -1], "transition_levels": [{"charges": "+1/-1", "above_valence_band_eV": 1.55, "below_conduction_band_eV": 0.42}]}, "structure": {"cell": {"a": 4.139, "c": 6.809}, "sites": [["Zn", "1a", 0, 0, 0], ["Zn", "1b", "1/3", "2/3", 0.4679], ["Te", "1a", 0, 0, 0.613], ["Se", "1b", "1/3", "2/3", 0.1092]], "relaxed_in": "r²SCAN+rVV10", "starting_structure": "a calculated one from the Alexandria database"}, "ground_state": {"method": "r²SCAN+rVV10", "program": "our DFT code", "energy_above_hull_meV_per_atom": 36, "magnetic_order": "none"}, "notes_on_the_results": {"notes": ["VASP then ran DD-RSH-CAM on two of the defect's structures and on the perfect cell, with the atoms held. Those are the states that were stable in r²SCAN or might become so, and the hybrid hasn't tested any other charge. The valence-band top is the perfect cell's highest level, moved by r²SCAN's step from its k-point to the true top, and the gap of 2.0 eV is DD-RSH-CAM's by our DFT code. These values leave out spin–orbit coupling, which narrows the ground state's gap by 0.26 eV. DD-RSH-CAM's share of exact exchange falls from 100% at short range to 14% at long range, which is the inverse of the crystal's electronic permittivity, and is half way between at 0.4 Å.", "As the Fermi level rises through the gap, the defect's charge goes from +1 to −1. (+1/−1) lies 1.55 eV above the valence-band top and 0.42 eV below the conduction-band bottom. It takes more than one electron at once (negative U), and there the charge 0 lies 0.40 eV higher by a hydrogen-like estimate.", "Counting from the valence-band top, the study from r²SCAN+rVV10's energies, in HSE06's gap of 1.5 eV, has (+1/−1) at 1.18 eV. That puts (+1/−1) 0.32 eV below HSE06's conduction-band bottom.", "At a charge of +1, it has 3 Zn at 2.15 to 2.18 Å, where Te had 4 Zn at 2.59 to 2.63 Å (of which 1 Zn is now 4.07 Å away), and lies 0.8 Å off the site. At a charge of −1, it has 3 Zn at 1.94 to 2.34 Å, where Te had 4 Zn at 2.59 to 2.63 Å (of which 1 Zn is now 3.04 Å away), and lies 1.2 Å off the site, and 3 Zn atoms have moved 0.8 to 0.9 Å towards the defect's site.", "The remaining notes are on the crystal's structure and ground state.", "Another structure of this formula, one from Alexandria in space group I-42d, lies 22 meV per atom below the crystal."]}, "run_times": {"this_property": ["Our DFT code, r²SCAN DFPT permittivity and Born charges with their ground state (4 atoms, 288 k-points, 972-point k-mesh for the density and further k-points of its own for the field's response): 58 s on 4 vCPUs (AMD EPYC).", "Our DFT code, RPA@r²SCAN dielectric matrix at one q-point with its ground state (4 atoms, 9 k-points, 907 empty bands, 150 eV screening cutoff): 18 s on 16 vCPUs (AMD EPYC).", "Our DFT code, DD-RSH-CAM single point (4 atoms, 196 k-points): 29 s on 16 vCPUs (AMD EPYC).", "Our DFT code, r²SCAN single point, 2 runs (4 atoms): 5 s (144 k-points) and 7 s (450 k-points) on 4 vCPUs (AMD EPYC).", "Our DFT code, r²SCAN single point with band energies, 2 runs (4 atoms, 144 k-points): 5 s (bands at 4 k-points) and 9 s (bands at 82 k-points) on 4 vCPUs (AMD EPYC).", "Our DFT code, HSE06 single point (4 atoms, 196 k-points): 19 s on 16 vCPUs (AMD EPYC).", "Our DFT code, r²SCAN single point with band energies (4 atoms, 240 k-points, bands at 4 k-points): 5 s on 4 vCPUs (AMD EPYC).", "Our DFT code, r²SCAN DFPT Γ-point phonons, permittivity and Born charges with their ground state (4 atoms, 288 k-points, 972-point k-mesh for the density and further k-points of its own for the field's response): 25 s on 16 vCPUs (AMD EPYC).", "pydefect, finite-size charge corrections, 23 runs: 2 to 3 s each on 4 vCPUs (AMD EPYC), summing to 50 s.", "Its runs, timed or not, include those on the perfect crystal, and the semilocal search for the defect's structures."]}}